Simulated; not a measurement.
{"title": "Diffusion of B through CoSi₂, as an interstitial", "series": ["B in silicides, between the sites", "Light impurities in CoSi₂, between the sites"], "method": "Plane-wave PAW DFT in VASP 6.6.1, in a neutral periodic cell of the ideal crystal, of fixed size, with no spin–orbit coupling. The supercells have no spin, though PBEsol tested the guest's main structures for a moment. The learned potentials PET-OMat-S 1.0 and PET-MAD-S 1.6 proposed structures and shaped the optimiser's steps, and give none of the values. r²SCAN relaxed them with quicker settings: a coarse 2×2×2 k-mesh, a smearing of 0.2 eV, a cutoff of 400 eV, and softer PAW datasets, some with fewer semicore shells. Those also gave the guest's force constants, by central differences with the host held still. Its final energies are single points at 500 eV, with the recommended or harder datasets, on a 4×4×4 mesh in the coarse mesh's density (Harris's energy), extrapolated from a smearing of 0.1 eV to none. For those each structure was given any symmetry that it had within 0.1 Å, and stretched to those datasets' lattice, which was relaxed at 800 eV. r²SCAN+rVV10, PBEsol and RPBE gave single points at those structures on the coarse mesh, stretched to each one's own lattice (for r²SCAN+rVV10 only to first order, by the pressure), and take r²SCAN's correction for the mesh and its force constants. Each relaxed its own gases and elements.", "search": "Between them the potentials found 28 forms and tried 181 paths. r²SCAN's runs on those that could matter numbered 38 for single points, 4 for relaxations and 4 for searches for saddles. Each new saddle that converged was followed down to its ends. Twenty random cases were searched again, harder and from another seed but with the same potentials. They gave no path that was over 0.02 eV (1%) lower. The guest may push out a host atom that stays near, but the crystal has no other defect. In a real film, grain boundaries are often much faster than the lattice.", "definitions": "A migration barrier is the highest saddle of the lowest path found on which the guest can travel without end in those directions, over its lowest form. Directions are on the conventional cell's three axes. The diffusivity is a lone interstitial's, from harmonic transition-state theory for each hop found, summed over the crystal's network of them. It counts only the guest's own vibrations, and leaves out the host's, tunnelling, recrossing, expansion, melting and changes of phase. The theory fails where a barrier is under a few kT, and an error of 0.1 eV is 0.75 decades at 400 °C. The activation energy and D₀ are those of the tangent to ln D against 1/kT. The permeability is the interstitials' steady flux times a film's thickness, with 1 bar of each named gas on one side and no guest on the other. It assumes a dilute solution, surfaces in equilibrium with the gases, and that no compound of the guest forms, so under a reactive gas it's only a coefficient, to be scaled down to the guest's real activity. A relaxation volume is the defect's swelling of the crystal at a fixed shape: the rise in the cell's pressure times its volume, over the bulk modulus for an even scaling of the perfect crystal. A free crystal's can differ much where the crystal is anisotropic or its atoms shift under pressure, and a small one even in sign. The strain energy is roughly what the even swelling would release, and hasn't been taken off.", "known_errors": "The main method was set against measurements of B, C, N or O in compounds: 1 of its activation energies was off by 8% (0.17 eV too high). That had too few cases for a verdict. Any other quantity here is unchecked. In tests, a still finer mesh moved barriers by up to 0.04 eV (3%) in eight cases, harder datasets at 600 eV by up to 0.01 eV (1%) in six, and a self-consistent density by as much in five. The fine mesh's own correction can be 0.2 eV (about 10%), so the path that the coarse one chose may not be quite the lowest. The cell's size wasn't tested. Relaxation volumes come from the coarse mesh, and were up to 12% off for five interstitials, and probably about 20% for copper's vacancy, though one doubtful test gave 50%. A hop that seemed to lie well under the highest had only one single point, which can miss its top.", "doubts": ["Some of these results are doubtful; see the notes after them."], "host": {"name": "CoSi₂", "structure": "fluorite", "space_group": "Fm-3m (225)", "r²SCAN lattice constants, Å": [5.314, 5.314, 5.314], "r²SCAN bulk modulus, under a uniform stretch with no relaxation, GPa": 198, "supercell": "192 sites, about 15 Å or more from their images", "formation energy, eV per atom": {"r²SCAN": -0.42, "r²SCAN+rVV10": -0.43, "PBEsol": -0.58, "RPBE": -0.42}, "r²SCAN mean Bader charges, e": {"Co": -1.23, "Si": 0.62}}, "traps": "In r²SCAN, the Co vacancy binds this guest by 1.48 eV. In r²SCAN, the Si vacancy binds this guest by 1.31 eV. Such traps lower the effective diffusivity, but not the steady permeation by interstitials.", "values": {"migration barrier in all three dimensions, eV": {"static": {"r²SCAN": 2.45, "r²SCAN+rVV10": 2.56, "PBEsol": 2.42, "RPBE": 2.05}, "with zero-point energies": {"r²SCAN": 2.46, "r²SCAN+rVV10": 2.56, "PBEsol": 2.43, "RPBE": 2.06}}, "agreement": "r²SCAN, r²SCAN+rVV10, PBEsol and RPBE put the lowest static barrier from 2.05 to 2.56 eV, a spread of 21% of r²SCAN's value.", "diffusivity": {"log₁₀ D, with D in m²/s": {"100 °C": {"r²SCAN": -39.7, "r²SCAN+rVV10": -41.1, "PBEsol": -39.2, "RPBE": -34.2}, "400 °C": {"r²SCAN": -24.8, "r²SCAN+rVV10": -25.6, "PBEsol": -24.6, "RPBE": -21.8}, "800 °C": {"r²SCAN": -17.9, "r²SCAN+rVV10": -18.4, "PBEsol": -17.8, "RPBE": -16.0}}, "activation energy at 400 °C, eV": {"r²SCAN": 2.47, "r²SCAN+rVV10": 2.57, "PBEsol": 2.43, "RPBE": 2.07}, "log₁₀ D₀ at 400 °C, with D₀ in m²/s": {"r²SCAN": -6.3, "r²SCAN+rVV10": -6.3, "PBEsol": -6.3, "RPBE": -6.3}}, "log₁₀ of the permeability, in atoms m⁻¹ s⁻¹": {"under B₂H₆ and H₂": {"100 °C": {"r²SCAN": -14.2, "r²SCAN+rVV10": -13.1, "PBEsol": -11.7, "RPBE": -10.4}, "400 °C": {"r²SCAN": 4.9, "r²SCAN+rVV10": 5.5, "PBEsol": 6.2, "RPBE": 7.0}, "800 °C": {"r²SCAN": 13.8, "r²SCAN+rVV10": 14.2, "PBEsol": 14.6, "RPBE": 15.1}}}}, "the lowest form, in r²SCAN": {"form": "The guest is on a site of Co, 0.05 Å from its centre. An atom of Co (4.7 Å from the guest) lies off the sites, or shares one.", "guest's nearest atoms' distances, Å": {"Si": [2.19, 2.24, 2.27, 2.27, 2.27, 2.32, 2.32, 2.32]}, "guest's Bader charge, e": -1.62, "guest's Bader volume, Å³": 12.7, "quanta of the guest's vibrations, meV": [48, 48, 57], "relaxation volume, Å³": -1.9, "strain energy of the fixed cell, eV": 0.0, "atoms around the guest (x y z from it, Å)": "Si 1.26 1.26 1.26; Si -1.29 -1.29 -1.29; Si -1.29 -1.29 1.35; Si -1.29 1.35 -1.29; Si 1.35 -1.29 -1.29; Si -1.29 1.36 1.36; Si 1.36 -1.29 1.36; Si 1.36 1.36 -1.29"}, "the highest saddle for travel in all three dimensions, in r²SCAN": {"on a hop in which": "the guest moves 1.23 Å", "form": "The guest lies 0.98 Å from the nearest site, which is one of Si. Site with no atom of its own within 0.7 Å: Si (1.0 Å from the guest). An atom of Si (1.9 Å from the guest) lies off the sites, or shares one.", "guest's nearest atoms' distances, Å": {"Co": [1.81, 2.15], "Si": [1.86, 2.02, 2.32]}, "guest's Bader charge, e": -1.06, "guest's Bader volume, Å³": 11.0, "quanta of the guest's vibrations across the path, meV": [56, 113], "relaxation volume, Å³": 10.9, "strain energy of the fixed cell, eV": 0.03, "atoms around the guest (x y z from it, Å)": "Co 1.02 -1.34 -0.66; Si -0.98 0.49 1.51; Si -0.42 0.07 -1.98; Co -1.64 1.31 -0.42; Si 2.17 0.10 0.80; Si -0.46 -2.45 0.83; Co 0.84 1.45 2.24; Si 2.28 0.11 -1.90; Si -0.44 2.87 0.89; Si -0.45 -2.61 -1.86; Co -1.89 -1.26 2.33; Si -0.42 2.73 -1.82; Si -3.25 0.06 0.88"}, "path": {"about": "These hops can be repeated without end, with any steps between forms that differ by under 0.35 Å, which are taken to have no barrier and aren't listed. Energies here are r²SCAN's with the quicker settings, which can be 0.1 eV or more off, over form A, which is the lowest. A form with no energy wasn't fully relaxed in DFT, and its shape may be a learned potential's. A is in none of these hops, so the barrier includes their forms' height over it, and reaching them from A may cost more.", "forms": {"A": {"energy, eV": 0.0, "form": "The guest is on a site of Co, 0.05 Å from its centre. An atom of Co (4.7 Å from the guest) lies off the sites, or shares one.", "guest's nearest atoms' distances, Å": {"Si": [2.19, 2.24, 2.27, 2.27, 2.27, 2.32, 2.32, 2.32]}}, "B": {"energy, eV": null, "form": "The guest lies 1.39 Å from the nearest site, which is one of Si.", "guest's nearest atoms' distances, Å": {"Si": [1.89, 2.25, 2.25, 2.26], "Co": [2.07, 2.07, 2.07]}}, "C": {"energy, eV": null, "form": "The guest lies 1.01 Å from the nearest site, which is one of Si. Site with no atom of its own within 0.7 Å: Si (1.0 Å from the guest). An atom of Si (1.9 Å from the guest) lies off the sites, or shares one.", "guest's nearest atoms' distances, Å": {"Co": [1.8, 2.1], "Si": [1.86, 1.98]}}}, "hops": [{"from": "B", "to": "C", "in which": "the guest moves 1.23 Å", "top, eV": 2.52}, {"from": "C", "to": "B", "in which": "the guest moves 1.23 Å", "top, eV": 2.52}, {"from": "B", "to": "B", "top, eV": null, "note": "No saddle was shown to join these forms. The path is a learned potential's or a straight one, which DFT checked only by single points."}]}, "notes_on_the_results": {"doubts": ["In the lowest interstitial at least one of the host's atoms has left its own site, which may take a high barrier. The values assume that such an atom stays near, though it may go off altogether and leave the guest with a vacancy. By the quicker settings, the guest in the undisturbed crystal lies about 1.7 eV higher, and would have a higher solution energy, a stronger binding to vacancies and perhaps a lower barrier, by up to that much."]}, "run_times": ["a perfect crystal, relaxed in r²SCAN in VASP, 5 runs (2 to 12 atoms): 62 to 417 s each on 32 vCPUs (AMD EPYC, Intel Xeon).", "a perfect crystal, relaxed in PBEsol in VASP, 4 runs (2 to 12 atoms): 34 to 209 s each on 32 vCPUs (AMD EPYC, Intel Xeon).", "a perfect crystal, relaxed in RPBE in VASP, 4 runs (2 to 12 atoms): 33 to 324 s each on 32 vCPUs (AMD EPYC, Intel Xeon).", "a perfect crystal, relaxed in r²SCAN+rVV10 in VASP, 4 runs (2 to 12 atoms): 77 to 400 s each on 32 vCPUs (AMD EPYC, Intel Xeon).", "a reference gas, relaxed in r²SCAN in VASP, with its vibrations, 2 runs (2 to 8 atoms): 197 to 926 s each on 16 vCPUs (AMD EPYC).", "a reference gas, relaxed in PBEsol in VASP, with its vibrations, 2 runs (2 to 8 atoms): 195 to 347 s each on 16 vCPUs (AMD EPYC).", "a reference gas, relaxed in RPBE in VASP, with its vibrations, 2 runs (2 to 8 atoms): 90 to 338 s each on 16 vCPUs (AMD EPYC).", "a reference gas, relaxed in r²SCAN+rVV10 in VASP, with its vibrations, 2 runs (2 to 8 atoms): 550 to 2,376 s each on 16 vCPUs (AMD EPYC).", "single points in r²SCAN and r²SCAN+rVV10 in VASP, with Bader charges by critic2, and r²SCAN's levels on the fine mesh, 4 runs (192 to 193 atoms): 5,124 to 11,288 s each on 32 vCPUs (AMD EPYC, Intel Xeon).", "a PBEsol single point in VASP, on the coarse mesh, 4 runs (192 to 193 atoms): 1,694 to 2,965 s each on 16 vCPUs (AMD EPYC, Intel Xeon).", "a RPBE single point in VASP, on the coarse mesh, 4 runs (192 to 193 atoms): 2,074 to 3,119 s each on 16 vCPUs (AMD EPYC, Intel Xeon).", "a search for forms and paths with the learned potential PET-OMat-S 1.0, which only proposes structures (193 atoms): 3,699 s on 8 vCPUs (AMD EPYC).", "a search with a learned potential, with no result as it ran out of memory: 188 s on 8 vCPUs (AMD EPYC).", "a search for forms and paths with the learned potential PET-MAD-S 1.6, which only proposes structures (193 atoms): 3,174 s on 32 vCPUs (AMD EPYC).", "the choice of the next runs, with any further paths from the learned potential PET-OMat-S 1.0, 9 runs: 3 to 8 s each on 4 vCPUs (AMD EPYC, Intel Xeon).", "a r²SCAN single point in VASP, to screen a proposed structure, 38 runs (193 atoms): 1,603 to 4,816 s each on 16 vCPUs (AMD EPYC, Intel Xeon).", "a r²SCAN relaxation in VASP, with the guest's force constants, 4 runs (193 atoms): 7,608 to 9,318 s each on 32 vCPUs (AMD EPYC, Intel Xeon).", "a r²SCAN search for a saddle in VASP, with the guest's force constants and a descent to its ends, 3 runs (193 atoms): 13,201 to 13,818 s each on 32 vCPUs (AMD EPYC, Intel Xeon).", "a r²SCAN search for a saddle in VASP, from an elastic band, with the guest's force constants and a descent to its ends (193 atoms): 39,293 s on 32 vCPUs (AMD EPYC).", "PBEsol single points in VASP, with and without spin, 2 runs (193 atoms): 5,952 to 6,217 s each on 16 vCPUs (AMD EPYC)."]}